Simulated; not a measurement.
{"formula": "La3SnC", "space_group": "P-1", "property": "relaxed structure and formation energy", "method": {"name": "r²SCAN", "program": "dft", "known_error": "On alloys and other crystals with few anions or none in our tests, it missed measured formation enthalpies by 0.05 eV per atom and volumes by 1.5% on average. Its competing phases and elements may have used any of our builds. Put on one zero, their energies agreed within 0.13 meV per atom in nine of ten, but about one magnetic run in fifty ended in another state."}, "notes": ["A learned potential took the relaxation's first steps, and DFT finished it. No distortion of lower symmetry was looked for, except any that an order of spins or orbitals brings, so the crystal may be unstable against one.", "The values with spin–orbit coupling rest on a further run, with no atom moved. All the others leave it out.", "The hull is built from a list of measured and predicted phases of these elements, in the same method. Most of those were relaxed by a learned potential and then loosely by DFT, which in a few left the potential's cell as it was.", "The states at the Fermi level are averaged over about 0.1 eV.", "A label such as La1 counts that element's sites, in the structure's order.", "r²SCAN puts grey tin, the reference for Sn, about 0.1 eV per atom too far below white tin, the metal (against the real difference in Mehl et al., arXiv:2010.07168). So a metal's formation energy can be about 0.1 eV too high for each Sn atom, as our fit to measured intermetallics also finds, with a wide scatter. That changes its energy above the hull only where elemental Sn is a competing phase."], "structure": {"cell": {"a": 6.322, "b": 7.106, "c": 7.367, "alpha": 61.43, "beta": 85.17, "gamma": 84.68}, "sites": [["La", "2i", 0.1744, 0.1431, 0.1266], ["La", "2i", 0.2806, 0.1963, 0.5938], ["La", "2i", 0.3236, 0.6593, 0.1187], ["Sn", "2i", 0.2236, 0.6604, 0.653], ["C", "2i", 0.4565, 0.0388, 0.9034]], "relaxed_in": "r²SCAN", "before_relaxation": {"source": "a calculated one from the Alexandria database", "space_group": "P-1", "cell": {"a": 6.297, "b": 7.091, "c": 7.386, "alpha": 61.56, "beta": 85.26, "gamma": 85.08}, "sites": [["La", "2i", 0.1755, 0.1444, 0.1253], ["La", "2i", 0.2809, 0.1926, 0.5945], ["La", "2i", 0.3221, 0.6581, 0.1212], ["Sn", "2i", 0.2225, 0.6585, 0.6528], ["C", "2i", 0.4571, 0.0382, 0.9032]]}}, "values": {"formation_energy_eV_per_atom": -0.552, "energy_above_hull_meV_per_atom": 64, "cohesive_energy_eV_per_atom": 5.09, "band_gap_eV": 0.0, "states_at_fermi_level_per_eV_per_atom": 0.66, "unenhanced_sommerfeld_coefficient_mJ_per_K2_per_mol_of_atoms": 1.54, "density_g_per_cm3": 6.29, "volume_Å3_per_atom": 28.91, "magnetic_order": "none", "formation_energy_with_spin_orbit_eV_per_atom": -0.553, "band_gap_with_spin_orbit_eV": 0.0, "states_at_fermi_level_with_spin_orbit_per_eV_per_atom": 0.66, "dimensions_of_bonding": 3, "is_polar": false, "nearest_neighbours_Å": {"C–C": 1.4, "La–C": 2.33, "La–Sn": 3.43}, "neighbours": {"La1": "2 C at 2.61 and 2.62 Å (31° apart), 3 Sn (1 at 3.43, 1 at 3.68 and 1 at 3.77 Å) and 7 La at 3.51 to 3.84 Å", "La2": "1 C at 2.33 Å, 4 Sn at 3.47 to 3.67 Å and 6 La at 3.48 to 3.93 Å", "La3": "2 C at 2.57 and 2.60 Å (31° apart), 4 Sn at 3.48 to 4.10 Å and 8 La at 3.48 to 3.93 Å", "Sn": "11 La at 3.43 to 4.10 Å [1 more La at 4.82 Å]", "C": "1 C at 1.40 Å and 5 La at 2.33 to 2.62 Å"}, "lowest_mixture_of_other_formulas": [{"formula": "La9Sn3C2", "space_group": "P-3m1", "share_of_atoms": 0.676, "formation_energy_eV_per_atom": -0.604, "structure_is_from": "Alexandria"}, {"formula": "La5Sn2C2", "space_group": "Pbam", "share_of_atoms": 0.248, "formation_energy_eV_per_atom": -0.638, "structure_is_by_analogy": true}, {"formula": "La4C7", "space_group": "P2_1/c", "share_of_atoms": 0.076, "formation_energy_eV_per_atom": -0.325, "structure_is_by_analogy": true}], "energy_above_that_mixture_meV_per_atom": 40}, "notes_on_the_results": {"notes": ["The formation energy is relative to double hcp La, grey Sn and graphite.", "The crystal lies 64 meV per atom above another structure of this formula, one from the Materials Project in space group Pm-3m. That structure has a formation energy of −0.616 eV per atom and 28.5 Å³ per atom, and is listed with 5 atoms in its primitive cell. On its own mesh of k-points, that structure's gap is zero in r²SCAN.", "No lower state came from starting with parallel or opposed spins."]}, "run_times": {"relaxation_and_ground_state": ["The learned potential PET-MAD, first guess at the structure, which DFT may not use (10 atoms): 9 s on 4 vCPUs (AMD EPYC).", "r²SCAN single point (10 atoms, 36 k-points, spin-polarised): 50 s on 4 vCPUs (Intel Xeon).", "r²SCAN single point, 12 runs: from 4 s (10 atoms, 120 k-points, light settings) to 48 s (20 atoms, 75 k-points, spin-polarised, light settings) on 16 vCPUs, summing to 4.8 min.", "r²SCAN relaxation (10 atoms, 140 k-points, 9 steps): 42 s on 16 vCPUs (Intel Xeon).", "r²SCAN single point with band energies (10 atoms, 180 k-points, bands at 427 k-points): 36 s on 16 vCPUs (Intel Xeon).", "r²SCAN single point with density of states (10 atoms, 64 k-points, 512-point k-mesh for the density of states): 16 s on 16 vCPUs (Intel Xeon).", "r²SCAN+SOC single point with density of states (10 atoms, 64 k-points, 512-point k-mesh for the density of states): 41 s on 16 vCPUs (AMD EPYC).", "Together these used 2.0 vCPU-hours."]}}